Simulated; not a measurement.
{"formula": "CsGeB3O7", "space_group": "Pna2_1", "property": "dielectric response", "method": {"name": "r²SCAN perturbation theory, at 0 K", "program": "dft", "known_error": "In our tests against measurements, in r²SCAN, electronic permittivities of main-group and closed-shell compounds were typically 4% too high (65 crystals), and static ones under 20 were 4% off (85, mostly measured at room temperature)."}, "notes": ["The indices and the reflectance, at normal incidence, hold well below the gap and above the vibrations, and the polarisability is by Clausius and Mossotti's relation. A single permittivity is a mean over directions, and the single index and the reflectance follow from the mean electronic permittivity. The principal indices are listed lowest first, and the birefringence is their spread.", "Tensors have x along a and y in the plane of a and b, and a Born tensor is that of the atom at its site's listed position, with a row for each direction of the field. An element's sites are numbered in the structure's order.", "The listed frequencies are harmonic, at Γ and transverse, with each degenerate set given once. Stability away from Γ wasn't calculated.", "The static permittivity is for a cell that keeps its shape, so it leaves out any part from a piezoelectric strain.", "The remaining notes are on the crystal's structure and ground state.", "The gap in r²SCAN is typically 20 to 30% too narrow, by our tests."], "values": {"static_permittivity": 5.51, "electronic_permittivity": 2.52, "ionic_permittivity": 3.0, "refractive_index": 1.59, "principal_refractive_indices": [1.566, 1.582, 1.61], "birefringence": 0.043, "reflectance_below_the_gap": 0.051, "electronic_polarisability_Å3_per_formula_unit": 13.3, "static_permittivity_tensor": [[5.71, 0, 0], [0, 5.49, 0], [0, 0, 5.33]], "electronic_permittivity_tensor": [[2.45, 0, 0], [0, 2.5, 0], [0, 0, 2.59]], "born_charges_e": [{"site": "Cs", "mean": 1.36, "tensor": [[1.28, -0.06, 0], [-0.03, 1.33, 0.01], [0.01, -0.01, 1.46]]}, {"site": "Ge", "mean": 3.25, "tensor": [[3.33, 0.05, -0.06], [-0.48, 3.06, 0.21], [0.1, -0.23, 3.37]]}, {"site": "B1", "mean": 2.49, "tensor": [[2.78, 0.3, 0.07], [0.27, 2.57, -0.18], [0.01, 0.03, 2.11]]}, {"site": "B2", "mean": 2.08, "tensor": [[1.26, -0.58, 0.28], [-0.79, 1.92, -0.48], [0.2, 0.07, 3.07]]}, {"site": "B3", "mean": 2.12, "tensor": [[1.36, -0.77, -0.05], [-0.94, 2.13, 0.29], [-0.36, 0.61, 2.88]]}, {"site": "O1", "mean": -1.58, "tensor": [[-1.21, 0.37, -0.26], [0.47, -1.67, 0.46], [-0.27, 0.37, -1.87]]}, {"site": "O2", "mean": -1.55, "tensor": [[-1.31, 0.54, 0], [0.66, -1.94, -0.18], [0.14, -0.36, -1.41]]}, {"site": "O3", "mean": -1.69, "tensor": [[-1.86, -0.69, -0.13], [-0.74, -2.06, 0.09], [-0.12, 0.08, -1.16]]}, {"site": "O4", "mean": -1.63, "tensor": [[-2.53, -0.17, -0.02], [-0.18, -1.27, -0.14], [-0.05, -0.07, -1.09]]}, {"site": "O5", "mean": -1.64, "tensor": [[-1.1, 0.1, -0.38], [0.27, -1.5, 0.69], [-0.4, 0.55, -2.33]]}, {"site": "O6", "mean": -1.51, "tensor": [[-0.82, 0.29, 0.04], [0.37, -1.13, -0.18], [0.11, -0.34, -2.57]]}, {"site": "O7", "mean": -1.69, "tensor": [[-1.19, 0.27, 0.27], [0.45, -1.45, -0.78], [0.44, -0.85, -2.45]]}], "infrared_active_frequencies_cm-1": [40, 42, 47, 52, 55, 66, 69, 70, 72, 85, 88, 95, 114, 115, 121, 121, 121, 128, 145, 146, 160, 164, 179, 180, 185, 195, 201, 216, 218, 228, 234, 254, 270, 284, 289, 300, 321, 321, 341, 377, 381, 381, 407, 425, 426, 439, 439, 454, 470, 473, 476, 556, 576, 577, 598, 603, 611, 637, 650, 653, 673, 677, 678, 684, 687, 694, 706, 708, 714, 725, 752, 754, 763, 767, 771, 845, 871, 878, 898, 902, 904, 941, 943, 958, 962, 969, 1008, 1029, 1031, 1066, 1078, 1087, 1088, 1217, 1228, 1238, 1350, 1357, 1362, 1372, 1377, 1385, 1429, 1459, 1499], "permittivity_that_each_adds": [0.06, 0.01, 0.17, 0.15, 0.0, 0.4, 0.0, 0.02, 0.31, 0.01, 0.29, 0.0, 0.04, 0.0, 0.03, 0.0, 0.0, 0.0, 0.0, 0.01, 0.01, 0.0, 0.02, 0.02, 0.03, 0.03, 0.0, 0.0, 0.07, 0.01, 0.01, 0.15, 0.0, 0.01, 0.02, 0.19, 0.0, 0.02, 0.0, 0.0, 0.01, 0.02, 0.0, 0.0, 0.01, 0.0, 0.03, 0.01, 0.02, 0.0, 0.0, 0.0, 0.0, 0.0, 0.0, 0.0, 0.0, 0.0, 0.0, 0.0, 0.0, 0.01, 0.01, 0.01, 0.0, 0.01, 0.04, 0.01, 0.0, 0.01, 0.03, 0.0, 0.01, 0.0, 0.0, 0.0, 0.08, 0.0, 0.09, 0.01, 0.0, 0.05, 0.0, 0.09, 0.0, 0.02, 0.03, 0.01, 0.01, 0.01, 0.0, 0.0, 0.0, 0.16, 0.0, 0.0, 0.01, 0.0, 0.0, 0.0, 0.0, 0.01, 0.0, 0.05, 0.02], "other_optical_frequencies_cm-1": [50, 59, 62, 82, 110, 131, 135, 161, 171, 182, 223, 277, 300, 320, 391, 416, 451, 475, 553, 606, 636, 678, 692, 705, 739, 766, 875, 901, 955, 1033, 1045, 1080, 1225, 1353, 1380, 1459], "highest_polar_longitudinal_frequency_cm-1": 1523}, "structure": {"cell": {"a": 9.58, "b": 9.855, "c": 7.018}, "sites": [["Cs", "4a", 0.0035, 0.1723, 0], ["Ge", "4a", 0.2275, 0.3891, 0.4876], ["B", "4a", 0.0411, 0.718, 0.9531], ["B", "4a", 0.1517, 0.5644, 0.1919], ["B", "4a", 0.1733, 0.509, 0.8612], ["O", "4a", 0.0744, 0.6741, 0.1477], ["O", "4a", 0.0932, 0.6159, 0.8129], ["O", "4a", 0.1043, 0.8507, 0.9147], ["O", "4a", 0.1095, 0.2625, 0.4307], ["O", "4a", 0.1856, 0.5459, 0.3802], ["O", "4a", 0.1997, 0.4767, 0.0523], ["O", "4a", 0.2356, 0.4222, 0.7346]], "relaxed_in": "r²SCAN", "starting_structure": "a measured one from the Crystallography Open Database"}, "ground_state": {"method": "r²SCAN", "program": "dft", "energy_above_hull_meV_per_atom": 0, "magnetic_order": "none"}, "notes_on_the_results": {"notes": ["Of the 3.00 that the ions add to the mean permittivity, 0.40 comes from the vibration at 66 cm⁻¹ (kinetic energy 69% Cs and 17% O), 0.31 from that at 72 cm⁻¹ (75% Cs and 14% O) and 0.29 from that at 88 cm⁻¹ (59% Cs, 20% O and 15% Ge). The lowest vibration that adds 0.1 or more is at 47 cm⁻¹ (90% Cs), and adds 0.17. The polar vibrations' mean frequency, weighted by what each adds and taken over inverse squares, is 92 cm⁻¹. That leaves out those under 47 cm⁻¹, which together add only 0.07.", "The lowest optical vibration's kinetic energy is 50% Cs, 31% O and 12% Ge, and the highest one's 70% B and 30% O."]}, "run_times": {"this_property": ["r²SCAN DFPT Γ-point phonons, permittivity and Born charges with their ground state (48 atoms, 16 k-points, further k-points of its own for the field's response): 3.9 min on 16 vCPUs (Intel Xeon)."]}}